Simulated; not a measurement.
{"series": "P on Zn's site in different crystals, at a charge of +1, as a scatterer of heat", "what_changes": "the host, in order of its own conductivity", "about": "These values are gathered from the members' own records, and the series may have further members that aren't given here. A pair of members is compared in the methods that have both. The methods disagree on it if two put it in opposite orders, each by more than any stated margin, and it's otherwise too close to tell if one is within that margin. Signs are counted likewise. A percentage is null where the mean size is within the margin. Agreement between methods doesn't show that they're right.", "quantities": [{"quantity": "the thermal resistivity that 1e20 defects per cm³ add at 300 K, in m K/kW", "methods_and_checks": ["Each value is from VASP's force constants in that method, our T-matrix for one defect, and phono3py's Boltzmann equation, with our own sum over the three lowest branches. HSE06 and PBEsol take part of their force constants from r²SCAN, so the three aren't independent. Scattering by free carriers is left out, and for dopants that give them the measured added resistivity is typically four times r²SCAN's. For other impurities r²SCAN's is typically off by a factor of 1.6, either way. Both missed our pass mark of 1.5. Defects nearly always lower the conductivity, so the tally of signs says little here."], "members": [{"member": "ZnTe", "r²SCAN": 78.0, "HSE06": 102.0, "PBEsol": 82.4}, {"member": "ZnSe", "note": "It's rough in HSE06, for a reason that its own record gives.", "r²SCAN": 62.7, "HSE06": 87.2, "PBEsol": 52.8}], "agreement": {"all methods": {"on_each_member's_sign": {"agree": 2, "disagree": 0}, "on_each_pair's_order": {"agree": 1, "disagree": 0}}, "HSE06 against r²SCAN": {"on_each_member's_sign": {"agree": 2, "disagree": 0}, "on_each_pair's_order": {"agree": 1, "disagree": 0}, "mean_difference": 24.2, "mean_absolute_difference_as_percent_of_the_mean_size": 34.5, "mean_absolute_difference_in_changes_between_members_as_percent_of_their_mean_size": 3.3}, "PBEsol against r²SCAN": {"on_each_member's_sign": {"agree": 2, "disagree": 0}, "on_each_pair's_order": {"agree": 1, "disagree": 0}, "mean_difference": -2.75, "mean_absolute_difference_as_percent_of_the_mean_size": 10.2, "mean_absolute_difference_in_changes_between_members_as_percent_of_their_mean_size": 93.5}}}, {"quantity": "the fall in the conductivity, as a mean over directions, at 300 K with 1e20 defects per cm³, in per cent", "methods_and_checks": ["Each value is from VASP's force constants in that method, our T-matrix for one defect, and phono3py's Boltzmann equation, with our own sum over the three lowest branches. HSE06 and PBEsol take part of their force constants from r²SCAN, so the three aren't independent. Scattering by free carriers is left out, and for dopants that give them the measured added resistivity is typically four times r²SCAN's. For other impurities r²SCAN's is typically off by a factor of 1.6, either way. Both missed our pass mark of 1.5. Defects nearly always lower the conductivity, so the tally of signs says little here."], "members": [{"member": "ZnTe", "r²SCAN": 58.7, "HSE06": 64.1, "PBEsol": 64.1}, {"member": "ZnSe", "note": "It's rough in HSE06, for a reason that its own record gives.", "r²SCAN": 53.9, "HSE06": 60.9, "PBEsol": 49.7}], "agreement": {"margin": 1.0, "all methods": {"on_each_member's_sign": {"agree": 2, "disagree": 0}, "on_each_pair's_order": {"agree": 1, "disagree": 0}}, "HSE06 against r²SCAN": {"on_each_member's_sign": {"agree": 2, "disagree": 0}, "on_each_pair's_order": {"agree": 1, "disagree": 0}, "mean_difference": 6.2, "mean_absolute_difference_as_percent_of_the_mean_size": 11.0, "mean_absolute_difference_in_changes_between_members_as_percent_of_their_mean_size": 33.3}, "PBEsol against r²SCAN": {"on_each_member's_sign": {"agree": 2, "disagree": 0}, "on_each_pair's_order": {"agree": 1, "disagree": 0}, "mean_difference": 0.6, "mean_absolute_difference_as_percent_of_the_mean_size": 8.5, "mean_absolute_difference_in_changes_between_members_as_percent_of_their_mean_size": 200.0}}}, {"quantity": "the guest's mean stiffness against being moved alone, as a change in per cent from that of the atom that it replaces", "methods_and_checks": ["Each value is from VASP's force constants in that method, our T-matrix for one defect, and phono3py's Boltzmann equation, with our own sum over the three lowest branches. HSE06 and PBEsol take part of their force constants from r²SCAN, so the three aren't independent. Scattering by free carriers is left out, and for dopants that give them the measured added resistivity is typically four times r²SCAN's. For other impurities r²SCAN's is typically off by a factor of 1.6, either way. Both missed our pass mark of 1.5."], "members": [{"member": "ZnTe", "r²SCAN": 5.0, "HSE06": 17.0, "PBEsol": 4.0}, {"member": "ZnSe", "note": "It's rough in HSE06, for a reason that its own record gives.", "r²SCAN": -2.0, "HSE06": 10.0, "PBEsol": 0.0}], "agreement": {"margin": 2.0, "all methods": {"on_each_member's_sign": {"agree": 1, "disagree": 0, "too_close_to_tell": 1}, "on_each_pair's_order": {"agree": 1, "disagree": 0}}, "HSE06 against r²SCAN": {"on_each_member's_sign": {"agree": 1, "disagree": 0, "too_close_to_tell": 1}, "on_each_pair's_order": {"agree": 1, "disagree": 0}, "mean_difference": 12.0, "mean_absolute_difference_as_percent_of_the_mean_size": 342.9, "mean_absolute_difference_in_changes_between_members_as_percent_of_their_mean_size": 0.0}, "PBEsol against r²SCAN": {"on_each_member's_sign": {"agree": 1, "disagree": 0, "too_close_to_tell": 1}, "on_each_pair's_order": {"agree": 1, "disagree": 0}, "mean_difference": 0.5, "mean_absolute_difference_as_percent_of_the_mean_size": 42.9, "mean_absolute_difference_in_changes_between_members_as_percent_of_their_mean_size": 42.9}}}]}